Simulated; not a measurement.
{"formula": "Cs3B3O4(OH)4·2H2O", "space_group": "Cmc2_1", "property": "refractive index and optical absorption", "method": {"name": "r²SCAN by independent particles, moved to HSE06's gap, without excitons, local fields, phonons or spin–orbit coupling", "program": "dft", "known_error": "In our tests on 54 crystals with direct gaps over 1.2 eV, it missed the refractive index measured below the gap by 3% on average, while Abbe numbers were about a quarter too high, and absorption near the edge was often only half the measured."}, "notes": ["The onsets share the error of HSE06's gap. In our tests on 19 crystals other than halides to which it gave over 6 eV, HSE06 missed the measured gap, mostly an edge of absorption, by 0.65 eV on average, and was usually too narrow.", "The remaining notes are on the crystal's structure and ground state.", "The gap in r²SCAN is typically 20 to 30% too narrow, by our tests."], "values": {"refractive_index_at_long_wavelengths": 1.58, "electronic_permittivity": 2.49, "refractive_index_at_589_nm": 1.59, "refractive_index_at_589_nm_by_polarisation": {"along a": 1.6, "along b": 1.6, "along c": 1.57}, "birefringence_at_long_wavelengths": 0.027, "birefringence_at_589_nm": 0.028, "abbe_number": 74, "onset_of_direct_absorption_at_1_per_μm_eV": 6.89, "onset_above_band_gap_eV": 0.78, "onset_of_direct_absorption_at_10_per_μm_eV": 8.05, "direct_absorption_at_589_nm_per_μm": 0, "efficiency_of_an_ideal_solar_cell_0.5_μm_thick_by_direct_absorption_percent": 0.0}, "structure": {"cell": {"a": 14.458, "b": 8.023, "c": 9.829}, "sites": [["Cs", "4a", 0, 0.1083, 0], ["Cs", "8b", 0.2097, 0.4539, 0.024], ["H", "8b", 0.0701, 0.2725, 0.53], ["H", "8b", 0.1025, 0.2463, 0.7471], ["H", "8b", 0.1537, 0.0725, 0.7658], ["H", "8b", 0.2193, 0.2069, 0.2587], ["B", "4a", 0, 0.4974, 0.7512], ["B", "8b", 0.0856, 0.2416, 0.32], ["O", "4a", 0, 0.159, 0.2901], ["O", "4a", 0, 0.3408, 0.6988], ["O", "8b", 0.0827, 0.4206, 0.2795], ["O", "8b", 0.1135, 0.225, 0.4652], ["O", "8b", 0.1593, 0.1922, 0.785], ["O", "8b", 0.1597, 0.1555, 0.2399]], "relaxed_in": "r²SCAN", "starting_structure": "a guess, made by putting other elements into another crystal's structure, and relaxing or resizing it with learned potentials"}, "ground_state": {"method": "r²SCAN", "program": "dft", "energy_above_hull_meV_per_atom": 0, "magnetic_order": "none"}, "notes_on_the_results": {"notes": ["Every transition is moved up by 1.08 eV, which makes the least direct gap 6.16 eV, as in HSE06. The band gap in HSE06 is 6.11 eV, and without phonons nothing is absorbed between the two.", "The transition across r²SCAN's least direct gap, at Γ, is weak: its Kane energy 2|p|²/m is 0.10 eV, as a mean over polarisations (0.00 along a, 0.00 along b and 0.29 along c). The first transition at that point whose mean Kane energy is 1 eV or more lies 1.36 eV higher.", "Direct absorption that is under 1 per μm, but can still matter in a thick piece, begins at the least direct gap of 6.16 eV.", "Some polarisation reaches 1 per μm at 6.81 eV, and at 7.31 eV all of them do, a spread of 0.50 eV. By axis, it is first reached at 6.81 eV along a, 6.93 eV along b and 7.31 eV along c.", "Up to 13 eV, the mean ε₂, smoothed by 0.1 eV, has a peak of 2.0 at 9.9 eV."]}, "run_times": {"this_property": ["HSE06 single point with band energies (48 atoms, 16 k-points, bands at 3 k-points): 51 s on 16 vCPUs (Intel Xeon).", "r²SCAN single point with independent-particle optics (48 atoms, 36 k-points, 233 bands, k·p interpolation between the k-points): 66 s on 16 vCPUs (Intel Xeon).", "r²SCAN single point with independent-particle optics (48 atoms, 36 k-points, 1 k-point for the optics, 84 empty bands): 22 s on 16 vCPUs (Intel Xeon).", "Together these used 37 vCPU-minutes."]}}